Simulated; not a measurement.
{"title": "Diffusion of Sc through Nb₂N, by Nb vacancies", "series": ["Guests in Nb₂N, on the Nb site", "Sc in conducting nitrides, on a metal's site"], "method": "Plane-wave PAW DFT in our DFT code, in a neutral periodic cell of the ideal crystal, of fixed size, at 0 K, with no zero-point energy or spin–orbit coupling. The learned potential PET-OMat-S 1.0 proposed starting structures, and gives none of the values. r²SCAN relaxed them with quicker settings: a 2×2×2 k-mesh, a smearing of 0.2 eV, coarser grids, larger cores for a host's late metals, and plane waves that fade out around 390 eV. r²SCAN's energies are single points at those structures, on a 6×6×6 mesh (interpolated from a coarser one) with that cutoff at 510 eV and a search for lower electronic and magnetic states, and are extrapolated from a smearing of 0.1 eV to none. PBEsol, RPBE and optB86b-vdW gave single points on the coarse mesh, with spin only where r²SCAN has moments and with those structures stretched to each one's own lattice, and take r²SCAN's correction for the mesh.", "search": "The potential found 25 forms and tried 90 paths between them. r²SCAN then made 21 relaxations, screened the saddles that could matter by single points, and made 22 climbing-image elastic bands, from bent starts. No saddle's vibrations were calculated. The search allows one vacancy, within 5.5 Å of the guest, and at most one host atom on a wrong site, so it leaves out clusters of vacancies. This is diffusion through the perfect lattice, while in a real film grain boundaries are often much faster.", "definitions": "The migration barrier is the highest saddle of the lowest path found on which the guest can travel without end, over the defect's lowest form. The pair has to travel as a whole, so the vacancy must also get round the guest, or leave it and come back. A binding energy is positive where the two attract. The activation energies are the highest saddle over the lone guest on its site, with and without the cost of making the vacancy, and hold at low temperature while few guests are paired. But where a vacancy costs less than the binding energy, most guests on these sites are paired in equilibrium, so the one with equilibrium vacancies counts from the pair, and equals the migration barrier. Clusters aren't allowed for. A guest that prefers another sort of site has to pay that difference too. A removed host atom goes to a reservoir at either of two limits. Each is where the host meets that pure element (body-centred cubic Nb; N₂ gas) or, if that comes first, where the other element's vacancies cost nothing. Each method has its own limits, which are named as in r²SCAN. These are outer bounds, which ignore antisites, the host's other compounds and any that the guest would form. A relaxation volume is by how much the defect would swell the crystal at a fixed shape (which the bulk modulus also assumes), and directions are on the conventional cell's three axes.", "known_errors": "Against measurements, the main method's activation energies with equilibrium vacancies, taken at a pure element's chemical potential or midway between the two and not at these records' narrower limits, were 51% off on average (2.25 eV, and at worst 101% too high, for Mo in MoSi₂) for 10 cases in TiC, ZrC, NbC, NiAl, MoSi₂, TiSi₂, CoSi₂ and TiN, and 9 were too high. That misses our mark for the values. The other functionals erred alike. The cell's size and the search's limits explain a part. The rest, which wasn't tested, is probably that real samples are off stoichiometry, and diffuse by clusters of defects or along boundaries. So diffusion in a real film may be many decades faster. The barrier wasn't checked apart from the other terms. In tests, a final mesh 1.6 times as dense moved 9 barriers by 0.01 eV on average (0.4% of their size, and 0.03 eV at most), and 21 vacancies' formation energies by 0.03 eV on average (1.4% of their size, and 0.13 eV at most). Cells of twice the size moved 14 barriers by 0.09 eV on average (3.0% of their size, and 0.39 eV at most), and 12 vacancies' formation energies by 0.07 eV on average (2.3% of their size, and 0.29 eV at most). VASP in our DFT code's place moved 7 barriers by 0.01 eV on average (0.3% of their size, and 0.02 eV at most), and 4 vacancies' formation energies by 0.01 eV on average (0.3% of their size, and 0.02 eV at most). The search can miss a lower path or form. Of 53 routes that a test searched again, twice as hard and with other potentials, 4 ended with a saddle or a resting form over 0.1 eV lower, and 2 with one that much higher, by up to 23% of the barrier. Binding energies are less sure in proportion. The denser mesh moved 7 of them by 0.03 eV on average (9% of their size, and 0.06 eV at most), and the larger cells moved 10 by 0.04 eV (10%, and 0.14 eV at most).", "host": {"name": "Nb₂N", "structure": "ε-Fe₂N type, a hexagonal metal with half its octahedral holes filled", "space_group": "P-31m (162)", "r²SCAN lattice constants, Å": [5.304, 5.304, 4.977], "r²SCAN bulk modulus, GPa": 270, "supercell": "108 sites, at least 11.72 Å from their images", "formation energy, eV per atom": {"r²SCAN": -1.05, "PBEsol": -1.07, "RPBE": -0.81, "optB86b-vdW": -1.05}, "r²SCAN mean Bader charges, e": {"Nb": 0.89, "N": -1.78}, "r²SCAN chemical potentials, in eV from the pure elements'": {"Nb-rich": {"Nb": 0.0, "N": -3.15}, "N-rich": {"Nb": -1.58, "N": 0.0}}}, "values": {"migration barrier, eV": {"r²SCAN": 3.17, "PBEsol": 3.22, "RPBE": 3.01, "optB86b-vdW": 3.11}, "vacancy's formation energy, eV": {"against pure Nb": {"r²SCAN": 2.93, "PBEsol": 3.18, "RPBE": 2.66, "optB86b-vdW": 3.1}, "Nb-rich": {"r²SCAN": 2.93, "PBEsol": 3.18, "RPBE": 2.66, "optB86b-vdW": 3.1}, "N-rich": {"r²SCAN": 1.35, "PBEsol": 1.58, "RPBE": 1.44, "optB86b-vdW": 1.52}}, "activation energy with equilibrium vacancies, eV": {"Nb-rich": {"r²SCAN": 6.13, "PBEsol": 6.44, "RPBE": 5.7, "optB86b-vdW": 6.24}, "N-rich": {"r²SCAN": 4.55, "PBEsol": 4.83, "RPBE": 4.48, "optB86b-vdW": 4.67}}, "binding energy of the lowest pair, eV": {"r²SCAN": -0.03, "PBEsol": -0.03, "RPBE": -0.03, "optB86b-vdW": -0.03}, "activation energy at a fixed concentration of vacancies, eV": {"r²SCAN": 3.2, "PBEsol": 3.25, "RPBE": 3.04, "optB86b-vdW": 3.14}, "r²SCAN binding energy of a pair 4.98 Å apart, eV": -0.03, "the path's highest hop that moves the guest": {"in which": "the guest moves 2.93 Å", "its top over the lowest pair, eV": {"r²SCAN": 2.38, "PBEsol": 2.35, "RPBE": 2.2, "optB86b-vdW": 2.29}}, "directions": "That barrier is for travel within the (0 0 1) plane or any equivalent. A vacancy that goes further than 5.5 Å from the guest wasn't tried, and might open more directions at that barrier.", "migration barrier in all three dimensions (an upper bound), eV": {"r²SCAN": 3.73, "PBEsol": 3.71, "RPBE": 3.55, "optB86b-vdW": 3.6}, "agreement": "r²SCAN, PBEsol, RPBE and optB86b-vdW put the migration barrier from 3.01 to 3.22 eV, a spread of 7% of r²SCAN's value."}, "rates": {"about": "Each is log₁₀ of a rate in s⁻¹, as ν exp(−E/kT) with that functional's energy. ν is 4.3 THz, the frequency in a sine-shaped well of the limiting hop's r²SCAN height, length and mass. That leaves out the entropy and the number of equivalent hops, which can add two or more decades, and an error of 0.1 eV is 0.75 decades at 400 °C.", "one pair's passages over the highest saddle": {"100 °C": {"r²SCAN": -30.2, "PBEsol": -30.8, "RPBE": -28.0, "optB86b-vdW": -29.4}, "400 °C": {"r²SCAN": -11.1, "PBEsol": -11.5, "RPBE": -9.9, "optB86b-vdW": -10.7}, "800 °C": {"r²SCAN": -2.3, "PBEsol": -2.5, "RPBE": -1.5, "optB86b-vdW": -2.0}}}, "the lowest form, in r²SCAN": {"form": "The guest is on a site of Nb, 0.01 Å from its centre. Empty site: Nb (5.0 Å from the guest).", "guest's nearest atoms' distances, Å": {"N": [2.19, 2.19, 2.2]}, "guest's Bader charge, e": 1.5, "guest's Bader volume, Å³": 10.0, "guest's moment, μB": 0.0, "relaxation volume, Å³": -2.5, "atoms around the guest (x y z from it, Å)": "N -0.91 -1.55 -1.25; N 1.80 0.02 -1.25; N -0.91 1.57 1.25; Nb 0.90 -1.56 -2.39; Nb 0.88 1.54 2.47; Nb -1.78 0.01 2.47; Nb -0.01 -3.07 0.01; Nb 2.67 -1.52 0.01; Nb 0.89 -1.55 2.50; Nb 0.00 3.08 0.00; Nb -2.67 1.54 0.00; Nb -2.67 -1.54 -0.03; Nb 2.67 1.55 -0.03; Nb 0.89 1.50 -2.58; Nb -1.74 -0.02 -2.58"}, "the highest saddle, in r²SCAN": {"on a hop in which": "an atom of Nb moves 2.97 Å", "that atom's nearest atoms' distances, Å": {"N": [2.02, 2.39], "Nb": [2.59]}, "guest's nearest atoms' distances, Å": {"N": [2.17, 2.2, 2.24]}, "guest's Bader charge, e": 1.51, "guest's Bader volume, Å³": 10.2, "guest's moment, μB": 0.0, "relaxation volume, Å³": 0.6, "atoms around the guest (x y z from it, Å)": "N 1.77 0.00 -1.25; N -0.96 -1.53 -1.25; N -1.01 1.58 1.23; Nb 0.82 -1.48 -2.49; Nb 2.52 1.65 -0.02; Nb 0.75 1.56 2.49; Nb 0.83 -1.54 2.47; Nb -0.10 -3.05 0.01; Nb -1.87 0.02 2.44; Nb 0.82 1.56 -2.53; Nb -0.13 3.11 0.00; Nb -1.86 -0.01 -2.52; Nb -2.75 -1.52 -0.03; Nb -2.76 1.55 -0.02"}, "path": {"about": "Energies here are r²SCAN's with the quicker settings, over form A, which is the lowest with the final ones. These hops can be repeated without end, and each round advances the guest by 2.65 Å along [1 1 0] on average.", "forms": {"A": {"energy, eV": 0.0, "form": "The guest is on a site of Nb, 0.01 Å from its centre. Empty site: Nb (5.0 Å from the guest)."}, "B": {"energy, eV": 0.02, "form": "The guest is on a site of Nb, 0.01 Å from its centre. Empty site: Nb (5.3 Å from the guest)."}, "C": {"energy, eV": 0.03, "form": "The guest is on a site of Nb, 0.02 Å from its centre. Empty site: Nb (5.3 Å from the guest)."}, "D": {"energy, eV": 0.09, "form": "The guest is on a site of Nb, 0.06 Å from its centre. Empty site: Nb (3.0 Å from the guest)."}, "E": {"energy, eV": 0.03, "form": "The guest is on a site of Nb, 0.02 Å from its centre. Empty site: Nb (5.3 Å from the guest)."}, "F": {"energy, eV": 0.1, "form": "The guest is on a site of Nb, 0.02 Å from its centre. Empty site: Nb (4.3 Å from the guest)."}, "G": {"energy, eV": 0.05, "form": "The guest is on a site of Nb, 0.08 Å from its centre. Empty site: Nb (3.0 Å from the guest)."}}, "hops": [{"from": "B", "to": "C", "in which": "an atom of Nb moves 2.89 Å", "top, eV": 2.91}, {"from": "C", "to": "D", "in which": "an atom of Nb moves 2.87 Å", "top, eV": 2.95}, {"from": "D", "to": "E", "in which": "an atom of Nb moves 2.97 Å", "top, eV": 3.15}, {"from": "E", "to": "F", "in which": "an atom of Nb moves 2.89 Å", "top, eV": 3.0}, {"from": "F", "to": "G", "in which": "an atom of Nb moves 2.9 Å", "top, eV": 3.05}, {"from": "G", "to": "D", "in which": "the guest moves 2.93 Å", "top, eV": 2.37}, {"from": "D", "to": "C", "in which": "an atom of Nb moves 2.87 Å", "top, eV": 2.95}, {"from": "C", "to": "B", "in which": "an atom of Nb moves 2.89 Å", "top, eV": 2.91}]}, "run_times": ["r²SCAN relaxation of the perfect supercell, in our DFT code (108 atoms): 61 s on 16 vCPUs (AMD EPYC).", "r²SCAN single points at the full cutoff, on the fine mesh with a search for lower electronic states, and on the coarse mesh, in our DFT code, 2 runs (107 to 108 atoms): 606 to 679 s each on 16 vCPUs (AMD EPYC).", "single points in PBEsol, RPBE, optB86b-vdW, in our DFT code, 2 runs (107 to 108 atoms): 134 to 146 s each on 8 vCPUs (AMD EPYC).", "relaxations of a reference crystal or molecule in each functional, in our DFT code, 8 runs (1 to 9 atoms): 7 to 87 s each on 8 vCPUs (AMD EPYC).", "a search for forms and paths with the learned potential PET-OMat-S 1.0, which only proposes structures (107 atoms): 424 s on 8 vCPUs (AMD EPYC).", "a stretch of the search for the lowest path, which is many r²SCAN relaxations and elastic bands, in our DFT code (107 atoms): 364 s on one H100.", "r²SCAN single points at the full cutoff, on the fine mesh with a search for lower electronic states, and on the coarse mesh, in our DFT code, 11 runs (107 to 108 atoms): 31 to 49 s each on one H100.", "single points in PBEsol, RPBE, optB86b-vdW, in our DFT code, 2 runs (107 to 108 atoms): 17 to 83 s each on one H100.", "a search for single sites' forms with the learned potential PET-OMat-S 1.0, which only proposes structures, 2 runs (107 to 108 atoms): 79 to 229 s each on 4 vCPUs (AMD EPYC, Intel Xeon).", "r²SCAN relaxations of one site, in our DFT code, 2 runs (107 to 108 atoms): 87 to 442 s each on 8 vCPUs (AMD EPYC, AMD EPYC 9755)."]}